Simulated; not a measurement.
{"formula": "CsAu2AsSe4", "space_group": "I222", "property": "refractive index and optical absorption", "method": {"name": "r²SCAN+rVV10 by independent particles, moved to HSE06's gap, without excitons, local fields, phonons or spin–orbit coupling", "program": "dft", "known_error": "In our tests on 54 crystals with direct gaps over 1.2 eV, it missed the refractive index measured below the gap by 3% on average, while Abbe numbers were about a quarter too high, and absorption near the edge was often only half the measured."}, "notes": ["Local fields, which are strong in a molecule or a molecular ion, would lower the index most along its bonds, and can halve the birefringence. If p, d or f levels of Au form a band edge, spin–orbit coupling mixes them, which can brighten a weak or forbidden transition, though not one that parity forbids, and can shrink the spread between polarisations.", "The onsets share the error of HSE06's gap. In our tests on 150 semiconductors to which it gave 1 to 4 eV, HSE06 missed the measured gap by 0.3 eV on average, and was up to about 1 eV too narrow in ionic ones.", "Coordinates of k are in the reciprocal axes of the conventional cell."], "caution": "Some of these results are doubtful; see the notes after them.", "structure": {"cell": {"a": 6.475, "b": 8.412, "c": 9.067}, "sites": [["Cs", "2a", 0, 0, 0], ["Au", "4j", 0, 0.5, 0.1667], ["As", "2c", 0, 0, 0.5], ["Se", "8k", 0.1974, 0.1692, 0.3479]], "relaxed_in": "r²SCAN+rVV10", "starting_structure": "a calculated one from the Alexandria database"}, "values": {"refractive_index_at_long_wavelengths": 2.57, "electronic_permittivity": 6.62, "refractive_index_at_589_nm": 3.2, "refractive_index_at_589_nm_by_polarisation": {"along a": 3.21, "along b": 3.42, "along c": 2.95}, "birefringence_at_long_wavelengths": 0.267, "birefringence_at_589_nm": 0.471, "abbe_number": null, "onset_of_direct_absorption_at_1_per_μm_eV": 2.01, "onset_above_band_gap_eV": 0.49, "onset_of_direct_absorption_at_10_per_μm_eV": 2.37, "direct_absorption_at_589_nm_per_μm": 4.4, "efficiency_of_an_ideal_solar_cell_0.5_μm_thick_by_direct_absorption_percent": 19.3}, "ground_state": {"method": "r²SCAN+rVV10", "program": "dft", "energy_above_hull_meV_per_atom": 57, "magnetic_order": "none"}, "notes_on_the_results": {"notes": ["Every transition is moved up by 0.55 eV, which makes the least direct gap 1.52 eV, as in HSE06. That is also its band gap.", "The transition across r²SCAN+rVV10's least direct gap, at the zone-boundary point k = (0, 0, 1), is forbidden or nearly so: its Kane energy 2|p|²/m is under 0.01 eV. The first transition at that point whose mean Kane energy is 1 eV or more lies 1.54 eV higher.", "Direct absorption that is under 1 per μm, but can still matter in a thick piece, begins at the least direct gap of 1.52 eV.", "Some polarisation reaches 1 per μm at 1.92 eV, and at 2.13 eV all of them do, a spread of 0.21 eV. By axis, it is first reached at 2.13 eV along a, 1.92 eV along b and 2.02 eV along c.", "Up to 9 eV, the mean ε₂, smoothed by 0.1 eV, has peaks of 4.9 at 2.7 eV, 8.6 at 5.0 eV and 6.9 at 6.9 eV.", "Light of 589 nm lies above the direct gap, so the index there is the real part of a complex one, which we haven't tested and which can change fast with the wavelength. The mean index rises by 0.2404 from 656 to 486 nm, for an Abbe number of 9.1, which doesn't count, since the crystal absorbs at or near those wavelengths.", "Sunlight (AM1.5G) offers 28.4 mA/cm² above the band gap of 1.52 eV, of which a film 500 nm thick on a mirror, with no reflection at its front, absorbs 17.3. With only the radiative loss of a perfect absorber with that gap, a film's efficiency would be 19.3%.", "The remaining notes are on the crystal's structure and ground state.", "At its size, the gap in r²SCAN+rVV10 is typically 20 to 40% too narrow, by our tests, and can be under half the real one."]}, "run_times": {"this_property": ["HSE06 single point with band energies (8 atoms, 75 k-points, bands at 7 k-points): 55 s on 16 vCPUs (Intel Xeon).", "r²SCAN+rVV10 single point with independent-particle optics (8 atoms, 144 k-points, 72-point k-mesh for the optics, 107 bands, k·p interpolation between the k-points): 1.8 min on 4 vCPUs (Intel Xeon).", "r²SCAN+rVV10 single point with independent-particle optics (8 atoms, 144 k-points, 1 k-point for the optics, 14 empty bands): 63 s on 4 vCPUs (Intel Xeon).", "Together these used 26 vCPU-minutes."]}}